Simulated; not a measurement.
{"formula": "Rb2WOCl5", "space_group": "I4mm", "property": "Bader charges", "method": {"name": "r²SCAN+U+rVV10 (U = 3 eV on W), with Bader's analysis of the density", "program": "our DFT code", "known_error": "In our tests on over 100 crystals, our DFT code's and VASP's mean charges of an element differed by 0.01 e in the median, and by about 0.3 e at most, in perchlorates, where our DFT code's match a calculation with all the electrons."}, "notes": ["Sites are numbered by element in the order of the structure's list, and are given only where an element's atoms differ by 0.05 e or more.", "A Bader charge is not an oxidation state: in a salt it's usually smaller, and in an alloy it also counts how the atoms share the space.", "Our own script averages the atoms' charges, and gives any maximum of the density on a bond between two like atoms of a non-metal or metalloid to those atoms.", "The values leave out spin–orbit coupling.", "The remaining notes are on the crystal's structure and ground state.", "The magnetic orders were compared without spin–orbit coupling, which is strong on W, and can change which is lowest.", "r²SCAN+U+rVV10 can choose the wrong magnetic order, or give one to a crystal that really has none.", "A U can give moments to a compound with one d electron that really has none, as it does the metal SrVO₃, and VO₂, whose ions really pair."], "caution": "The crystal's structure or ground state is in some doubt; see the notes after the results.", "structure": {"cell": {"a": 6.98, "c": 9.671}, "sites": [["Rb", "4b", 0, 0.5, 0], ["W", "2a", 0, 0, 0.2283], ["O", "2a", 0, 0, 0.0518], ["Cl", "2a", 0, 0, 0.4902], ["Cl", "8c", 0.2426, 0.2426, 0.2513]], "relaxed_in": "r²SCAN+U+rVV10 (U = 3 eV on W)", "starting_structure": "a calculated one from the Alexandria database"}, "values": {"mean_charges_e": {"Rb": 0.88, "W": 2.46, "O": -0.92, "Cl": -0.66}, "charges_of_unlike_sites_e": {"Cl1": -0.73, "Cl2": -0.65}, "mean_basin_volumes_Å3": {"Rb": 27.1, "W": 11.6, "O": 20.0, "Cl": 29.8}}, "ground_state": {"method": "r²SCAN+U+rVV10", "program": "our DFT code", "energy_above_hull_meV_per_atom": 0, "magnetic_order": "antiferromagnetic"}, "notes_on_the_results": {"notes": ["The remaining notes are on the crystal's structure and ground state.", "The gap in r²SCAN+U+rVV10 may be too narrow, but a U on Mo or W can also open a gap in a crystal that is really a metal."]}, "run_times": {"this_property": ["Our DFT code, r²SCAN+U+rVV10 single point with Bader charges (18 atoms, 96 k-points, spin-polarised): 1.8 min on 16 vCPUs (Intel Xeon)."]}}